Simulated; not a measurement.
{"formula": "TiPd2Cu", "space_group": "I4/mmm", "property": "orbital make-up of the electronic states", "method": {"name": "r²SCAN, with Löwdin's projections of the states", "program": "our DFT code", "known_error": "In our tests on 61 crystals, our DFT code and VASP agreed within 0.05 eV on a centre and 1 point on a share nine times in ten, but another choice of orbitals often changes a share by 10 to 60% of itself, and typically moves a centre by 0.1 eV, or by 0.3 for an early metal's d and 0.7 for a metal's p."}, "notes": ["Our DFT code projects the states on free atoms' orbitals, made orthogonal by Löwdin's method, and our own script averages over energy, so counts and shares are approximate.", "A shell's centre is the mean energy of the middle 80% of its filled states, over all its element's atoms, and its marks are the means around their 10% and 90% points. Its count includes its share of the bonds, so a formally empty shell has one too.", "Energies are from the Fermi level, and states are counted down to −12 eV, or −17 for Ti 3d. A shell may have gaps between its marks, so its centre is a mean and needn't be a level. Weight in a distant band can pull a mark far out, and the centre too.", "Densities of states are of both spins, and are converged to about 5%, except beside narrow peaks and in dips. Those at the Fermi level are averaged over about 0.1 eV, so beside a steep edge they take in its tail.", "The rest of the states lies in shells that aren't named, such as most elements' outer s, or in no orbital, as between the atoms. Most metals' empty p shells aren't projected on, so their neighbours' counts and shares take in part of that weight."], "caution": "The crystal's structure or ground state is in some doubt; see the notes after the results.", "values": {"filled_shells": {"Ti 3d": {"electrons_per_atom": 2.8, "centre_eV": -2.38, "lower_mark_eV": -5.1, "upper_mark_eV": -0.3}, "Pd 4d": {"electrons_per_atom": 9.3, "centre_eV": -3.68, "lower_mark_eV": -5.3, "upper_mark_eV": -1.8}, "Cu 3d": {"electrons_per_atom": 9.7, "centre_eV": -2.9, "lower_mark_eV": -4.5, "upper_mark_eV": -1.8}}, "states_at_the_fermi_level_per_eV_per_atom": 0.46, "mean_states_per_eV_per_atom_in_ranges_from_the_fermi_level": {"−1.5 to 0 eV": 0.57, "−0.3 to 0 eV": 0.49, "0 to 0.3 eV": 0.43, "0 to 1.5 eV": 0.9}, "shares_at_the_fermi_level_percent": {"Ti 3d": 57, "Pd 4d": 12, "Cu 3d": 6, "the rest": 25}, "states_at_the_fermi_level_per_eV_per_atom_of_its_element": {"Ti 3d": 1.06, "Pd 4d": 0.11, "Cu 3d": 0.11}}, "structure": {"cell": {"a": 3.894, "c": 7.42}, "sites": [["Ti", "2a", 0, 0, 0], ["Pd", "4d", 0, 0.5, 0.25], ["Cu", "2b", 0, 0, 0.5]], "relaxed_in": "r²SCAN", "starting_structure": "a calculated one from the Alexandria database"}, "ground_state": {"method": "r²SCAN", "program": "our DFT code", "energy_above_hull_meV_per_atom": 0, "magnetic_order": "none"}, "notes_on_the_results": {"notes": ["Within 1.5 eV of the Fermi level the density of states, per eV and atom and averaged over about 0.1 eV, is highest (1.70) at +1.40 eV. Within 1.5 eV of the Fermi level it is lowest (0.36) at +0.40 eV.", "The remaining notes are on the crystal's structure and ground state.", "Learned potentials relaxed some other structures of this formula and put them higher, and DFT didn't calculate them, so one may still be lower."]}, "run_times": {"this_property": ["Our DFT code, r²SCAN single point with density of states (4 atoms, 10×10×10 k-mesh, 19×19×19 k-mesh for the density of states): 25 s on 4 vCPUs (AMD EPYC)."]}}